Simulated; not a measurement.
{"formula": "VNiPd", "space_group": "Pmmm", "property": "magnetic ground state among collinear orders", "method": {"name": "r²SCAN", "program": "dft", "known_error": "On metals of V to Ni other than oxides and halides in our tests, it told rightly whether a magnet has a net moment or is an antiferromagnet in 82 of 96, made strong magnets' net moments 14% too large on average, and gave moments to 13 of 22 that have no magnetic order. Its competing phases and elements may have used any of our builds. Put on one zero, their energies agreed within 0.13 meV per atom in nine of ten, but about one magnetic run in fifty ended in another state."}, "notes": ["The moments are spins alone, and a site's is that within a sphere whose radius is about 0.4 of its atom's shortest bond.", "A label such as V1 counts that element's sites, in the structure's order.", "Plain r²SCAN's moments in the antiferromagnetic metals that we tested were about right where the measured ones are large, but 1 to 2 μB too high where those are about 2 μB or less. Plain r²SCAN also gives moments, small or large, to many metals that have no magnetic order."], "caution": "Some of these results are doubtful; see the notes after them.", "structure": {"cell": {"a": 2.677, "b": 3.579, "c": 8.016}, "sites": [["V", "1a", 0, 0, 0], ["V", "1h", 0.5, 0.5, 0.5], ["Ni", "2q", 0, 0, 0.3472], ["Pd", "2t", 0.5, 0.5, 0.1747]], "relaxed_in": "r²SCAN", "starting_structure": "a calculated one from the Open Quantum Materials Database"}, "values": {"magnetic_order": "antiferromagnetic", "kind_of_order_is_decided_in_this_method": true, "net_moment_μB_per_formula_unit": 0.0, "site_moments_μB": {"V1": [1.28, -1.28], "V2": [0.47, -0.47, 0.42, -0.42], "Ni": [0.25, -0.25, 0.2, -0.2]}, "list_of_orders": [{"order": "spins opposed in all of the V1–V1 pairs at 2.72 Å and all at 3.52 Å (1.3 μB on only half of the V)", "energy_meV_per_magnetic_atom": -38}, {"order": "spins opposed in all of the V1–V1 pairs at 2.72 Å, none of the V2–V2 pairs at 2.72 Å, all of the V1–V1 pairs at 3.52 Å and half of the V1–V2 pairs at 4.58 Å", "energy_meV_per_magnetic_atom": -37}, {"order": "the ground state's order (spins opposed in all of the V1–V1 pairs at 2.72 Å, half of the V2–V2 pairs at 2.72 Å, all of the V1–V1 pairs at 3.52 Å and half of the V1–V2 pairs at 4.58 Å)", "energy_meV_per_magnetic_atom": -36}, {"order": "spins opposed in none of the V1–V1 pairs at 2.72 Å, none of the V2–V2 pairs at 2.72 Å, none of the V1–V1 pairs at 3.52 Å and all of the V1–V2 pairs at 4.58 Å", "energy_meV_per_magnetic_atom": 0}]}, "ground_state": {"method": "r²SCAN", "program": "dft", "energy_above_hull_meV_per_atom": 49}, "notes_on_the_results": {"notes": ["By their coarse meshes of k-points, the list's energies can be several meV off.", "Spins are opposed in all of the V1–V1 pairs at 2.68 Å and in all at 3.58 Å. The spins form alternating (110) layers, 2.1 Å apart.", "This is the lowest state found from 12 collinear starts. The list's distances and energies, per magnetic atom, are from rougher runs with fewer k-points, on the structure relaxed from parallel spins. With the two compared states relaxed and with the full k-points, this state lies 47 meV per magnetic atom below the state that parallel spins led to. The order that is lowest in the list ends 0.5 meV per magnetic atom above this one. Some spins of a parallel start turned over by themselves, so there is no relaxed parallel state to compare with. The list leaves out further states, from −14.0 up. The atoms that count as magnetic here are half of the V.", "In its magnetic order, a distortion shifts atoms by up to 0.01 Å, which is averaged out in the structure that is given."]}}